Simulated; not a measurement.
{"formula": "C4H6N4O4", "space_group": "P-1", "property": "refractive index and optical absorption", "method": {"name": "r²SCAN+rVV10 by independent particles, moved to HSE06's gap, without excitons, local fields, phonons or spin–orbit coupling", "program": "dft", "known_error": "In our tests on three crystals of molecules or rare-gas atoms the refractive index was 6 to 9% too high, partly because their relaxed cells are denser than the measured ones."}, "notes": ["Local fields, which are strong in a molecule or a molecular ion, would lower the index most along its bonds, and can halve the birefringence, though they hardly changed a carbonate's.", "The onsets rest on HSE06's gap, which is too narrow in such crystals, and leave out excitons, which lower a real edge and so take back much of that error, or reverse it. In our two tests, that gap lay 0.3 and 0.4 eV above the measured edge of absorption.", "Coordinates of k are in the reciprocal axes of the conventional cell."], "caution": "Some of these results are doubtful; see the notes after them.", "values": {"refractive_index_at_long_wavelengths": 1.78, "electronic_permittivity": 3.16, "refractive_index_at_589_nm": 1.83, "refractive_index_at_589_nm_by_polarisation": {"at 53° from a": 1.48, "at 29° from b": 1.84, "at 43° from a": 2.11}, "birefringence_at_long_wavelengths": 0.558, "birefringence_at_589_nm": 0.638, "abbe_number": 19, "onset_of_direct_absorption_at_1_per_μm_eV": 4.12, "onset_above_band_gap_eV": 1.2, "onset_of_direct_absorption_at_10_per_μm_eV": 4.16, "direct_absorption_at_589_nm_per_μm": 0, "efficiency_of_an_ideal_solar_cell_0.5_μm_thick_by_direct_absorption_percent": 1.8}, "structure": {"cell": {"a": 4.726, "b": 7.287, "c": 9.61, "alpha": 102.34, "beta": 93.91, "gamma": 106.35}, "sites": [["C", "2i", -0.0021, 0.3806, 0.1766], ["C", "2i", 0.0097, 0.7427, 0.7228], ["C", "2i", 0.1438, 0.108, 0.2549], ["C", "2i", 0.3033, 0.2091, 0.0391], ["H", "2i", 0.1551, 0.42, 0.9827], ["H", "2i", 0.237, 0.126, 0.5834], ["H", "2i", 0.3576, 0.3433, 0.6992], ["H", "2i", 0.396, 0.9877, 0.114], ["H", "2i", 0.4254, 0.8087, 0.3248], ["H", "2i", 0.5159, 0.3068, 0.5456], ["O", "2i", 0.1284, 0.4911, 0.819], ["O", "2i", 0.1521, 0.9939, 0.3318], ["O", "2i", 0.3089, 0.6184, 0.5862], ["O", "2i", 0.4368, 0.1895, 0.9334], ["N", "2i", 0.164, 0.7407, 0.6101], ["N", "2i", 0.1592, 0.3476, 0.0641], ["N", "2i", 0.2887, 0.0945, 0.1345], ["N", "2i", 0.4231, 0.2429, 0.6271]], "relaxed_in": "r²SCAN+rVV10", "starting_structure": "a measured one from the Crystallography Open Database"}, "ground_state": {"method": "r²SCAN+rVV10", "program": "dft", "energy_above_hull_meV_per_atom": 169, "magnetic_order": "none"}, "notes_on_the_results": {"notes": ["Every transition is moved up by 1.38 eV, which makes the least direct gap 2.96 eV, as in HSE06. The band gap in HSE06 is 2.92 eV, and without phonons nothing is absorbed between the two.", "The transition across r²SCAN+rVV10's least direct gap, at the zone-boundary point k = (0.5, −0.5, 0), is forbidden or nearly so: its Kane energy 2|p|²/m is under 0.01 eV. The first transition at that point whose mean Kane energy is 1 eV or more lies 1.21 eV higher.", "Direct absorption that is under 1 per μm, but can still matter in a thick piece, begins at the least direct gap of 2.96 eV.", "Some polarisation reaches 1 per μm at 3.24 eV, but from 3.59 to 4.11 eV none does, and only at 4.50 eV do they all. The first polarisation lies at 52° from b and the last at 22° from b, 35° apart. In between, the strongest absorption falls back to 0.00 per μm, at 3.94 eV.", "Up to 10 eV, the mean ε₂, smoothed by 0.1 eV, has peaks of 3.5 at 4.6 eV, 2.5 at 6.3 eV, 2.7 at 7.7 eV and 2.4 at 8.4 eV.", "Sunlight (AM1.5G) offers 2.3 mA/cm² above the band gap of 2.92 eV, of which a film 500 nm thick on a mirror, with no reflection at its front, absorbs 0.7. With only the radiative loss of a perfect absorber with that gap, a film's efficiency would be 1.8%.", "A weaker band lies below the main absorption, and the onset at 1 per μm may be either's.", "The remaining notes are on the crystal's structure and ground state.", "Another structure of this formula, in space group R-3, made of separate C₂HO₄ and C₂H₅N₄ groups, lies 32 meV per atom below the crystal.", "In our tests on crystals of molecules, so narrow a gap in r²SCAN+rVV10 was typically 25 to 40% narrower than HSE06's, which may itself be too narrow."]}, "run_times": {"this_property": ["HSE06 single point with band energies (36 atoms, 40 k-points, bands at 4 k-points): 25 s on 16 vCPUs (AMD EPYC).", "r²SCAN+rVV10 single point with independent-particle optics (36 atoms, 72 k-points, 36-point k-mesh for the optics, 146 bands, k·p interpolation between the k-points): 20 s on 16 vCPUs (AMD EPYC).", "r²SCAN+rVV10 single point with independent-particle optics (36 atoms, 72 k-points, 1 k-point for the optics, 46 empty bands): 18 s on 16 vCPUs (AMD EPYC).", "Together these used 17 vCPU-minutes."]}}